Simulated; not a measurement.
{"formula": "Tl4USe4", "space_group": "C2/m", "property": "refractive index and optical absorption", "method": {"name": "r²SCAN+rVV10 by independent particles, moved to HSE06's gap, without excitons, local fields, phonons or spin–orbit coupling", "program": "dft", "known_error": "We have no test on magnets, and in our tests on 54 other crystals with direct gaps over 1.2 eV, it missed the refractive index measured below the gap by 3% on average."}, "notes": ["Spin–orbit coupling, which is left out, splits a partly filled f shell, and may change the gap and this spectrum markedly.", "The onsets share the error of HSE06's gap. We have no test on such magnets, and in our tests on four magnetic dioxides of actinides HSE06 missed the measured gap by 0.3 eV on average.", "Coordinates of k are in the reciprocal axes of the conventional cell.", "The remaining notes are on the crystal's structure and ground state.", "A partly filled 5f shell has several states in r²SCAN, and a calculation can end in one that is up to 0.1 eV per atom above the lowest, with another gap and another ranking of the magnetic orders.", "The ground state's moments on uranium are the spins alone, without the orbital moments that spin–orbit coupling brings. The real moments on uranium, and their order, may be quite different, or they may vanish.", "r²SCAN puts the filled 5f levels of uranium too high and the empty ones too low, so the real gap may be much wider than r²SCAN's.", "r²SCAN+rVV10 can choose the wrong magnetic order, or give one to a crystal that really has none."], "caution": "Some of these results are doubtful; see the notes after them.", "structure": {"cell": {"a": 14.103, "b": 4.273, "c": 10.572, "beta": 120.98}, "sites": [["Tl", "4i", 0.1875, 0, 0.76], ["Tl", "4i", 0.4211, 0, 0.5994], ["U", "2a", 0, 0, 0], ["Se", "4i", 0.1715, 0, 0.2955], ["Se", "4i", 0.3923, 0, 0.0603]], "relaxed_in": "r²SCAN+rVV10", "starting_structure": "a calculated one from the Alexandria database"}, "values": {"refractive_index_at_long_wavelengths": 2.81, "electronic_permittivity": 7.89, "refractive_index_at_589_nm": 3.1, "refractive_index_at_589_nm_by_polarisation": {"at 10° from a": 3.08, "along b": 3.1, "nearly perpendicular to the ab plane": 3.13}, "birefringence_at_long_wavelengths": 0.04, "birefringence_at_589_nm": 0.049, "abbe_number": null, "onset_of_direct_absorption_at_1_per_μm_eV": 2.26, "onset_above_band_gap_eV": 0.54, "onset_of_direct_absorption_at_10_per_μm_eV": 2.86, "direct_absorption_at_589_nm_per_μm": 0.031, "efficiency_of_an_ideal_solar_cell_0.5_μm_thick_by_direct_absorption_percent": 12.1}, "ground_state": {"method": "r²SCAN+rVV10", "program": "dft", "energy_above_hull_meV_per_atom": 0, "magnetic_order": "ferromagnetic", "kind_of_order_is_decided_in_this_method": false}, "notes_on_the_results": {"notes": ["Every transition is moved up by 1.30 eV, which makes the least direct gap 2.06 eV, as in HSE06. The band gap in HSE06 is 1.71 eV, and without phonons nothing is absorbed between the two.", "The transition across r²SCAN+rVV10's least direct gap, at a point near k = (0.59, 0, −0.34), is forbidden or nearly so: its Kane energy 2|p|²/m is under 0.01 eV. The first transition at that point whose mean Kane energy is 1 eV or more lies 0.87 eV higher.", "Some polarisation reaches 1 per μm at 2.18 eV, and at 2.33 eV all of them do, a spread of 0.14 eV. The first polarisation lies at 52° from a and the last at 22° from c, 89° apart.", "Up to 9 eV, the mean ε₂, smoothed by 0.1 eV, has peaks of 0.71 at 2.5 eV, 2.1 at 2.9 eV and 16 at 5.2 eV.", "Light of 589 nm lies above the direct gap, so the index there is the real part of a complex one, which we haven't tested and which can change fast with the wavelength. The mean index rises by 0.1520 from 656 to 486 nm, for an Abbe number of 13.8, which doesn't count, since the crystal absorbs at or near those wavelengths.", "Sunlight (AM1.5G) offers 22.1 mA/cm² above the band gap of 1.71 eV, of which a film 500 nm thick on a mirror, with no reflection at its front, absorbs 9.4 by direct transitions. With only the radiative loss of a perfect absorber with that gap, a film's efficiency would be 12.1%. With so indirect a gap a real film also absorbs with a phonon's help, as silicon does, and could be far more efficient. That is as uncertain as the absorption near the edge.", "The shift exceeds the gap that it corrects, so the strength of the absorption near the edge is uncertain. Where that absorption is strong, the index is uncertain too, even at long wavelengths. In a magnet one shift for all transitions is crude, and those within an ion's own shell, which colour many such crystals, are missing. With Tl and uranium, spin–orbit coupling could lower the edge by anything from almost nothing to about 1.2 eV, and no value from this spectrum is corrected for that. If p, d or f levels of Tl and uranium form a band edge, spin–orbit coupling mixes them, which can brighten a weak or forbidden transition, though not one that parity forbids, and can shrink the spread between polarisations. r²SCAN+rVV10 misplaces the f levels of uranium, so the transitions from or to them are unreliable.", "The remaining notes are on the crystal's structure and ground state.", "The magnetic order is undecided, since the lowest states are too close to rank with confidence."]}, "run_times": {"this_property": ["HSE06 single point with band energies, 2 runs (9 atoms, 30 k-points, bands at 7 k-points, spin-polarised): 8.3 to 11 min each on 16 vCPUs (Intel Xeon).", "PBEsol+U single point, 2 runs (9 atoms, 10 k-points, spin-polarised): 15 to 39 s each on 4 vCPUs (Intel Xeon).", "PBEsol+U search for the lowest filling of the orbitals (9 atoms, 10 k-points, spin-polarised, light settings): 3.1 min on 4 vCPUs (Intel Xeon).", "r²SCAN+rVV10 single point with independent-particle optics, 2 runs (9 atoms, 160 k-points, spin-polarised): 6.3 min (1 k-point for the optics, 27 empty bands) and 8.0 min (61 empty bands, k·p interpolation between the k-points) on 16 vCPUs.", "Together these used 9.1 vCPU-hours."]}}